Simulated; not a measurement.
{"reaction": "W(O)HCl3 → WOCl2 + HCl", "what": "Reductive elimination of H–Cl from trichlorohydridooxotungsten, in the gas", "about": "Each species is calculated as one uncharged molecule in vacuum, in its lowest form found, whatever its form in a real solid, liquid or vapour. Molecules are chosen to fill series, and some have never been made.", "series": ["Reductive elimination of H–X from W(O)HX3, in the gas"], "method": {"program": "The DFT code, in Gaussian basis sets, with all electrons and scalar relativity (X2C).", "structures": "Shapes, conformers and spins were searched with the learned potential OrbMol-v2. The lowest few of each spin were then relaxed in PBE0-D3(BJ), which also gave the harmonic vibrations. That used x2c-TZVPPall on C and H, and the energies' basis on other atoms.", "energies": "Single points on those structures, each with a search for lower electronic states, in x2c-TZVPPall (quadruple zeta from K on) with added diffuse functions, and with no counterpoise correction. Open shells are unrestricted, and so is a singlet where that lowers it. Each species has the spin that is lowest in ωB97M-V, which is the main method. ωB97M(2) is a double hybrid. Its second-order term can fail badly for a partly filled d shell, above all in the first row.", "CCSD(T)": "On restricted Hartree–Fock orbitals, in x2c-TZVPPall, plus MP2's change on going to x2c-QZVPPall with added diffuse functions. Hf to Hg instead have cc-pwCVTZ-PP and cc-pwCVQZ-PP, with core potentials. The valence is correlated, with any shells just under it, and the rest is frozen. It isn't extrapolated to a complete basis.", "thermal_terms": "An ideal gas at 1 bar, of rigid rotors with PBE0-D3(BJ)'s unscaled harmonic vibrations. The entropy of modes under about 100 cm⁻¹ is damped by Grimme's formula. Only one conformer counts, so entropies and free energies of floppy molecules are rough. All the methods share these terms, and the spin–orbit shift.", "charges_and_bond_orders": "Intrinsic charges and spin populations come from the DFT code's own form of intrinsic atomic orbitals, and bond orders are Wiberg–Mayer indices in similar orbitals.", "spin_orbit_coupling": "Its shift is that of self-consistent two-component PBE0, in a triple-zeta basis with spin–orbit core potentials on heavy atoms. A light degenerate radical has its first-order lowering instead, and a free F, Cl or Br atom has its hydride's shift plus that lowering (an atom's from the DFT code's built-in PBE atom)."}, "check_against_measurements": "This reaction counts as unchecked, as the check had too few cases like it. On 16 measured enthalpies of reductive elimination (of H2, CH4, SiH4 or a halogen, mostly from groups 13 and 14), ωB97M-V is off by a mean of 11 kJ/mol (3.7%), and passes the marks that were set beforehand.", "check_of_the_search": "Of 139 random reactions that were searched again, with 2.5 times the effort and other random starts, 0 of 263 species and 2 of 32 saddles came out over 4 kJ/mol lower. The largest fall in a barrier was 41 kJ/mol (13%). The reaction enthalpies moved by a mean of 0.1 kJ/mol (0.04%). That leaves out 1 whose repeat hadn't ended.", "doubts": ["Some of these results are doubtful; see the notes after them."], "products_less_reactants": {"enthalpy_at_298_K_kJ_per_mol": {"ωB97M-V": 138.6, "PBE0-D3(BJ)": 155.4, "r²SCAN-D4": 179.0, "ωB97M(2)": 157.6, "CCSD(T)": 148.6}, "agreement": "The 5 values agree on its sign. They span 40 kJ/mol, or 29% of ωB97M-V's.", "its_parts_kJ_per_mol": {"ωB97M-V electronic energy": 148.1, "spin–orbit shift": -5.0, "PBE0-D3(BJ) zero-point energy": -9.1, "heating to 298 K": 4.6}, "PBE0-D3(BJ)_entropy_at_298_K_J_per_mol_K": 160, "ωB97M-V_Gibbs_energy_at_1_bar_kJ_per_mol": {"298 K": 91, "500 K": 59, "700 K": 27}, "D3(BJ)_dispersion's_part_of_PBE0's_value_kJ_per_mol": 9.9}, "barrier": {"path": "One step, in the reactant's spin, in which a hydrogen moves from the centre to the ligand, which leaves. No other mechanism was searched, and one may be faster. No saddle in the product's spin was searched, nor the crossing to it, so the real rate may be higher or lower by powers of ten.", "search": "It's the lowest found in 16 tries with the learned potential OrbMol-v2, refined in PBE0-D3(BJ). It was followed downhill to both sides in PBE0-D3(BJ) too. ", "check_against_measurements": "This reaction counts as unchecked, as the check had too few cases like it. A check on 9 measured activation energies (of β-hydride elimination from alkyls of B, Al and Ga, and of the decay of SiH4, Si2H6 and GeH4) missed its marks, as only 5 gave a saddle in PBE0. With ωB97M-V added for such saddles, 9 of the same cases give one, and ωB97M-V is off by a mean of 10 kJ/mol (6.3%), and most on Si2H6, whose saddle lies under its products. Its changes between like molecules are 83% off, and too few are clear for a verdict.", "notes": ["The saddle is a singlet, and leads to products of that spin or to their complex. Reaching the triplet product needs a change of spin, and a saddle in that spin may lie lower."], "from_the_separate_reactants_to_the_saddle_without_tunnelling": {"enthalpy_at_298_K_kJ_per_mol": {"ωB97M-V": 163.6, "PBE0-D3(BJ)": 185.4, "r²SCAN-D4": 201.0, "ωB97M(2)": 174.4, "CCSD(T)": 173.1}, "agreement": "The 5 values agree on its sign. They span 37 kJ/mol, or 23% of ωB97M-V's.", "its_parts_kJ_per_mol": {"ωB97M-V electronic energy": 176.4, "spin–orbit shift": -7.7, "PBE0-D3(BJ) zero-point energy": -7.6, "heating to 298 K": 2.6}, "PBE0-D3(BJ)_entropy_at_298_K_J_per_mol_K": 27, "ωB97M-V_Gibbs_energy_at_1_bar_kJ_per_mol": {"298 K": 156, "500 K": 152, "700 K": 148}, "D3(BJ)_dispersion's_part_of_PBE0's_value_kJ_per_mol": 1.2}, "saddle_in_PBE0-D3(BJ)": {"imaginary_wavenumber_cm⁻¹": 621, "breaking": [{"bond": "W–H", "length_Å": 2.474, "order": 0.1}, {"bond": "W–Cl", "length_Å": 2.634, "order": 0.38}], "forming": [{"bond": "Cl–H", "length_Å": 1.312, "order": 0.81}], "moving_hydrogen's_intrinsic_charge_e": 0.24, "centre's_intrinsic_charge_e": 1.08, "atoms_Å": "W 0.000 0.000 0.000; O 0.298 0.204 1.628; H 2.450 0.012 -0.343; Cl -1.021 -1.941 -0.403; Cl 2.208 1.249 -0.708; Cl -0.884 1.735 -1.218"}}, "rates": {"method": "Transition-state theory for this one path, with no tunnelling or recrossing. It's capped where the step or its reverse would outrun the collisions of hard spheres 5 Å across. No saddle in the product's spin was searched, nor the crossing to it, so the real rate may be higher or lower by powers of ten. It's the forward rate alone, in the high-pressure limit, so a small molecule at a reactor's pressure can be far slower, and a surface far faster. The rates aren't checked against measurements, and an error of 10 kJ/mol changes one 8-fold at 300 °C. The methods share their entropies, whose error can be tenfold too, and isn't in the spread.", "200 °C": {"log10_of_the_rate_per_s": {"ωB97M-V": -3.8, "PBE0-D3(BJ)": -6.2, "r²SCAN-D4": -7.9, "ωB97M(2)": -5.0, "CCSD(T)": -4.9}, "spread_across_methods_in_powers_of_ten": 4.1, "in_ωB97M-V": {"set_by": "the saddle", "ΔH_kJ_per_mol": 164, "log10_of_the_prefactor_of_exp(−ΔH/RT)_per_s": 14.3}}, "300 °C": {"log10_of_the_rate_per_s": {"ωB97M-V": -0.6, "PBE0-D3(BJ)": -2.6, "r²SCAN-D4": -4.0, "ωB97M(2)": -1.6, "CCSD(T)": -1.5}, "spread_across_methods_in_powers_of_ten": 3.4, "in_ωB97M-V": {"set_by": "the saddle", "ΔH_kJ_per_mol": 164, "log10_of_the_prefactor_of_exp(−ΔH/RT)_per_s": 14.3}}, "400 °C": {"log10_of_the_rate_per_s": {"ωB97M-V": 1.6, "PBE0-D3(BJ)": -0.1, "r²SCAN-D4": -1.3, "ωB97M(2)": 0.8, "CCSD(T)": 0.9}, "spread_across_methods_in_powers_of_ten": 2.9, "in_ωB97M-V": {"set_by": "the saddle", "ΔH_kJ_per_mol": 163, "log10_of_the_prefactor_of_exp(−ΔH/RT)_per_s": 14.2}}}, "species": [{"species": "W(O)HCl3", "name": "trichlorohydridooxotungsten", "formula": "HCl3OW", "spin": "singlet", "starts_relaxed": {"by the learned potential": 16, "by DFT, until clearly higher": 3}, "in_PBE0-D3(BJ)": {"bonds_to_the_centre": [{"ligand": "O", "count": 1, "distances_Å": {"W–O": 1.667}, "bond_order": 1.96, "relaxed_force_constant_N_per_m": 998, "ligand's_intrinsic_charge_e": -0.44}, {"ligand": "H", "count": 1, "distances_Å": {"W–H": 1.689}, "bond_order": 0.76, "relaxed_force_constant_N_per_m": 247, "ligand's_intrinsic_charge_e": -0.15}, {"ligand": "Cl", "count": 2, "distances_Å": {"W–Cl": 2.264}, "bond_order": 0.94, "relaxed_force_constant_N_per_m": 257, "ligand's_intrinsic_charge_e": -0.26}, {"ligand": "Cl", "count": 1, "distances_Å": {"W–Cl": 2.279}, "bond_order": 0.86, "relaxed_force_constant_N_per_m": 250, "ligand's_intrinsic_charge_e": -0.32}], "angles_degrees": {"Cl–W–Cl": [94, 147], "Cl–W–H": [76, 137], "Cl–W–O": [102, 117], "H–W–O": [106]}, "centre's_charge_e": {"intrinsic": 1.45, "Bader": 2.52}, "dipole_moment_D": 0.76, "highest_filled_level_eV": -8.77, "orbital_gap_eV": 4.42, "zero_point_energy_kJ_per_mol": 40.6, "entropy_at_298_K_J_per_mol_K": 369, "strongest_harmonic_infrared_bands_[cm⁻¹,km/mol]": [[363, 55], [392, 161], [951, 18], [1088, 107], [2076, 52]], "atoms_Å": "W 0.000 0.000 0.000; O -0.080 0.072 1.664; H 1.247 -1.083 -0.350; Cl -1.084 -1.934 -0.454; Cl 1.759 1.348 -0.461; Cl -1.479 1.279 -1.170"}}, {"species": "WOCl2", "name": "dichlorooxotungsten", "formula": "Cl2OW", "spin": "triplet", "⟨S²⟩_in_ωB97M-V": 2.012, "spins_tried": ["singlet", "triplet"], "electronic_energies_of_other_low_spins_over_this_one_kJ_per_mol": {"broken-symmetry singlet (a mixture of spins, with ⟨S²⟩ = 0.55 in ωB97M-V)": {"ωB97M-V": 3.5, "PBE0-D3(BJ)": 13.2, "r²SCAN-D4": 1.9, "ωB97M(2)": 2.5}}, "starts_relaxed": {"by the learned potential": 34, "by DFT, until clearly higher": 10}, "in_PBE0-D3(BJ)": {"bonds_to_the_centre": [{"ligand": "O", "count": 1, "distances_Å": {"W–O": 1.67}, "bond_order": 2.04, "relaxed_force_constant_N_per_m": 972, "ligand's_intrinsic_charge_e": -0.49}, {"ligand": "Cl", "count": 2, "distances_Å": {"W–Cl": 2.263}, "bond_order": 0.88, "relaxed_force_constant_N_per_m": 277, "ligand's_intrinsic_charge_e": -0.38}], "angles_degrees": {"Cl–W–Cl": [122], "Cl–W–O": [119]}, "centre's_charge_e": {"intrinsic": 1.24, "Bader": 1.99}, "centre's_intrinsic_spin_population": 2.03, "dipole_moment_D": 0.73, "highest_filled_level_eV": -6.88, "orbital_gap_eV": 3.46, "zero_point_energy_kJ_per_mol": 13.6, "entropy_at_298_K_J_per_mol_K": 343, "strongest_harmonic_infrared_bands_[cm⁻¹,km/mol]": [[105, 8], [189, 4], [396, 17], [413, 103], [1071, 146]], "atoms_Å": "W 0.000 0.000 0.000; O 0.379 -1.624 0.090; Cl -2.059 0.600 -0.721; Cl 1.565 1.519 0.603"}}, {"species": "HCl", "name": "hydrogen chloride", "formula": "HCl", "smiles": "Cl", "spin": "singlet"}], "notes_on_the_results": {"doubts": ["In ωB97M-V the broken-symmetry singlet (a mixture of spins, with ⟨S²⟩ = 0.55 in ωB97M-V) of WOCl2 is only 4 kJ/mol higher, which is too little to be sure of its spin."]}, "run_times": ["search over shapes, conformers and spins, with the learned potential OrbMol-v2, 3 runs (2 to 6 atoms): 9 to 24 s each on 4 vCPUs (AMD EPYC).", "PBE0-D3(BJ) relaxations and vibrations, in the DFT code, 3 runs (2 to 6 atoms): 4 to 1,558 s each on 4 vCPUs (AMD EPYC).", "single points in four functionals, with PBE0's charges and bond orders, in the DFT code, 5 runs (2 to 6 atoms): 8 to 170 s each on 4 vCPUs (AMD EPYC).", "PBE0 single points without and with spin–orbit coupling, in the DFT code, 4 runs (2 to 6 atoms): 3 to 103 s each on 4 vCPUs (AMD EPYC).", "CCSD(T) in a triple-zeta basis, and MP2 in a quadruple-zeta one, in the DFT code, 2 runs (6 atoms): 27 to 40 s each on 16 vCPUs (AMD EPYC).", "CCSD(T) in a triple-zeta basis, and MP2 in a quadruple-zeta one, in the DFT code (4 atoms): 101 s on 8 vCPUs (AMD EPYC).", "CCSD(T) in a triple-zeta basis, and MP2 in a quadruple-zeta one, in the DFT code (2 atoms): 3 s on 4 vCPUs (AMD EPYC).", "search for the saddle point, with the learned potential OrbMol-v2 (6 atoms): 37 s on 4 vCPUs (AMD EPYC).", "PBE0-D3(BJ) saddle search and vibrations, in the DFT code (6 atoms): 1,256 s on 4 vCPUs (AMD EPYC)."]}